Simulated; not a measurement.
{"film": "amorphous In–Ga–Zn oxide (In:Ga:Zn = 3:2:1)", "defect": "one added H", "method": "Plane-wave PAW DFT in VASP 6.6.1, with the potentials In_d, Ga_d_GW, Zn, O and H, at 450 eV, in a periodic amorphous cell of about 72 metal atoms, made self-consistent at the one k-point (¼, ¼, ¼). Each run begins with a rough one in PBEsol, which in a charged cell gives a BRMIX warning, as it starts from neutral atoms. Every run is a single point at a structure that r²SCAN relaxed in our DFT code, in a cell that a learned potential had quenched. A defect's structure is a minimum from a search about one site. It needn't be the lowest there, nor its charge the stable one. The cell has one defect for about 100 O, and a uniform background cancels any charge. Its O are matched to the perfect film's by the least movement, which also names any vacant site, and a distance from the defect is from the nearest of that site and its H. r²SCAN and LAK are meta-GGAs, and HSE06 is a screened hybrid. A quadrupole coupling, as NMR sees it, is C_Q = eQV_zz/h, where V_zz is the largest principal value in size of the electric field gradient at the nucleus, with the atoms at rest and no spin. η is that tensor's asymmetry, from 0 to 1, and near 1 the sign of C_Q means little. Q is 2.85783 for ²H, −25.58 for ¹⁷O, 772 for ¹¹⁵In, 107 for ⁷¹Ga and 122 for ⁶⁷Zn, in mb (Pyykkö, Mol. Phys. 116, 1328, 2018), the last good to 8%. The cores are frozen, so their polarisation is left out. The atoms described are any H, any hydroxyl's O, the nearest metal to any H on metal and, where electrons are trapped, the nearby metal or pair of metals whose spheres gain most s electrons in r²SCAN. Beside an H, those must also match the metals that hold the electrons in our DFT code. If that leaves no O or no metal, the most changed one is added, which is that within 4 Å whose 1s level the defect moves most, up or down. In, Ga and Zn count as bonded to O within 2.65, 2.35 and 2.5 Å, and to H within 2.45, 2.2 and 2.25, and H to O within 1.3.", "film's_making": "The film is modelled by 8 cubic, periodic and stoichiometric cells of 174 atoms, with no surface and no hydrogen of their own. A learned potential cooled each from a melt, at 10 K/ps from 1,900 to 700 K, at no pressure. r²SCAN relaxed the cells to zero pressure, though a cube keeps a shear stress of about 1 GPa, and aged them: it put a vacancy (neutral, and +2) or a proton at each O, or a hydride beside each metal atom, relaxed, undid that and relaxed again, and kept any form that was over 0.04 eV lower with no O–O or metal–metal bond. A wider search can still find lower ones. A sputtered or ALD film isn't made so, and its structure may differ.", "known_errors": "Against PySCF's r²SCAN with all electrons in 11 small molecules, the gradients at In, Ga and Zn were on average 10 to 12% too small with the usual potentials, and 2 to 4% with semicore ones, which free the next s and p shells. With either they were about 4% too small at O, and 3% too large at H. In four cells of amorphous InGaZnO₄, semicore potentials raised In's by 10%, Ga's by 9% and Zn's by 4%. No value here is corrected for that. In five defects' cells with the usual potentials, a cutoff of 600 eV or four k-points moved an element's in r²SCAN by under 1% on average. No larger cell was tried, and no second code has repeated a film.", "lab_check": "Against seven measured couplings of Zn, Ga and O in crystalline oxides and hydroxides, r²SCAN's median miss was 20%, which misses our bar of 15%, LAK's 20% and HSE06's 18%. r²SCAN's were 20 to 26% too small at three Ga, 43% at the one Zn, and up to 17% too large at three O. With semicore potentials, which we tried afterwards, its median miss was 18%. We found none at In or H, or in a film.", "series": "Quadrupole couplings: added H atoms in amorphous In–Ga–Zn oxide (In:Ga:Zn = 3:2:1)", "cell": {"name": "cell 5, site 110", "atoms_with_no_defect": "In36 Ga24 Zn12 O102", "side_Å": 12.98, "film's_density_g/cm³": 6.15}, "charge": "−1", "hydrogen_is": "a hydroxyl", "atoms_within_4_Å_of_the_defect_or_described_below,_by_their_numbers_in_this_cell,_xyz_in_Å": "H 174: 0.00 0.00 0.00; O 151: 0.76 -0.53 -0.33; O 148: -0.05 2.36 0.11; Ga 58: 1.61 -1.03 1.38; In 14: -0.25 -1.69 -1.86; O 86: 0.59 -0.03 2.51; In 32: 1.62 1.99 -1.08; O 113: -2.70 0.36 0.76; O 81: -1.53 -2.37 0.30; O 173: -1.57 0.05 -2.55; In 5: 0.12 2.02 2.25; O 159: 2.74 1.32 0.50; O 110: 1.06 -2.72 1.97; In 10: -2.79 -1.44 1.68; O 167: 0.78 1.94 -2.94; Ga 37: -0.97 1.60 -3.39; O 125: 0.46 -3.69 -1.22; O 158: 3.45 -1.14 1.60; O 121: 0.70 -1.35 -3.68; Ga 47: -3.83 0.95 -0.65; In 26: 2.88 2.85 1.97", "about_this_form": ["A wider search in r²SCAN has since found a lower form at this site and charge.", "In r²SCAN this form's highest filled level lies over the conduction edge or within 0.3 eV of it, so in a larger cell the band may take its electrons.", "Its H is bonded as at charge +1, and metals nearby trap the two further electrons. Except in Ga-rich films with no In, such forms nearly always lie over their site's form at +1 in HSE06, even with the Fermi level at the conduction edge."], "nuclei": [{"nucleus": "²H of atom 174", "is": "a hydroxyl's H", "neighbours_(and_how_many_O_each_metal_has)": "nearest O at 0.978 and 2.36 Å; its O has Ga at 1.98 Å (4 O), In at 2.17 Å (6 O)", "C_Q_MHz": {"r²SCAN": 0.263, "LAK": 0.263, "HSE06": 0.264}, "η": {"r²SCAN": 0.08, "LAK": 0.09, "HSE06": 0.08}}, {"nucleus": "¹⁷O of atom 151", "is": "a hydroxyl's O", "neighbours_(and_how_many_O_each_metal_has)": "Ga at 1.98 Å (4 O), In at 2.17 Å (6 O); H at 0.978 Å", "from_the_defect_Å": 0.98, "in_the_perfect_film": "Ga at 1.88 Å (4 O), In at 2.09 Å (6 O), In at 2.28 Å (5 O)", "moved_from_there_Å": 0.24, "in_the_perfect_film_in_r²SCAN": {"C_Q_MHz": 5.34, "η": 0.53}, "C_Q_MHz": {"r²SCAN": 6.01, "LAK": 6.0, "HSE06": 6.1}, "η": {"r²SCAN": 0.88, "LAK": 0.98, "HSE06": 0.83}}, {"nucleus": "¹¹⁵In of atom 5", "is": "a metal with a share of the trapped electrons", "neighbours": "O at 2.11, 2.12 and 2.17 Å; nearest metal In at 2.90 Å", "from_the_defect_Å": 3.02, "in_the_perfect_film": "O at 2.04, 2.08, 2.10 and 2.12 Å; nearest metal In at 3.15 Å", "moved_from_there_Å": 1.4, "s_electrons_gained_in_r²SCAN": 0.17, "in_the_perfect_film_in_r²SCAN": {"C_Q_MHz": -241, "η": 0.89}, "C_Q_MHz": {"r²SCAN": 129, "LAK": 137, "HSE06": 140}, "η": {"r²SCAN": 0.74, "LAK": 0.64, "HSE06": 0.64}}, {"nucleus": "¹¹⁵In of atom 26", "is": "a metal with a share of the trapped electrons", "neighbours": "O at 2.08, 2.13, 2.16 and 2.19 Å; nearest metal In at 2.90 Å", "from_the_defect_Å": 4.51, "in_the_perfect_film": "O at 2.04, 2.05, 2.13 and 2.13 Å; nearest metal Ga at 3.27 Å", "moved_from_there_Å": 0.1, "s_electrons_gained_in_r²SCAN": 0.05, "in_the_perfect_film_in_r²SCAN": {"C_Q_MHz": 262, "η": 0.41}, "C_Q_MHz": {"r²SCAN": 121, "LAK": 117, "HSE06": 122}, "η": {"r²SCAN": 0.46, "LAK": 0.48, "HSE06": 0.47}}], "other_atoms_within_4_Å": {"columns": "the atom (and its neighbours), its distance from the defect in Å, C_Q in MHz in the perfect film in r²SCAN, the same here in r²SCAN, LAK and HSE06, and η here in r²SCAN", "rows": ["O 148 (In3) 2.36 4.70 4.98 4.57 5.33 0.31", "Ga 58 (4 O) 2.36 12.9 -19.5 -19.7 -20.4 0.69", "In 14 (6 O) 2.53 -213 121 119 126 0.44", "O 86 (InGaZn) 2.57 3.91 4.89 4.50 5.11 0.48", "In 32 (4 O, was 5 O) 2.78 -315 -322 -318 -340 0.76", "O 113 (In2Ga, was In3Ga) 2.82 3.13 2.90 -2.62 3.07 0.97", "O 81 (In3Ga) 2.84 -2.04 2.13 -1.96 2.23 0.93", "O 173 (InGa2) 3.00 -3.88 4.19 3.91 4.40 0.93", "O 159 (In3) 3.08 4.77 4.55 4.29 4.70 0.55", "O 110 (InGaZn) 3.52 3.57 3.96 3.74 4.15 0.64", "In 10 (5 O) 3.56 -293 -213 -211 -223 0.50", "O 167 (InGaZn) 3.60 5.43 5.45 4.99 5.67 0.67", "Ga 37 (4 O) 3.87 15.1 14.8 14.9 15.6 0.20", "O 125 (In4) 3.91 1.31 -1.48 -1.42 -1.57 0.76", "O 158 (In2GaZn) 3.97 -2.88 -3.31 -3.20 -3.38 0.47", "O 121 (In2Ga) 3.98 5.61 5.55 5.16 5.81 0.36", "Ga 47 (5 O) 4.00 -28.6 23.3 23.4 24.1 0.89"]}, "run_times": ["r²SCAN ground state, with core levels and field gradients, in VASP, 2 runs (174 to 175 atoms): 596 to 802 s each on 16 vCPUs (AMD EPYC, Intel Xeon).", "LAK ground state, with core levels and field gradients, in VASP (175 atoms): 735 s on 16 vCPUs (Intel Xeon).", "HSE06 ground state, with core levels and field gradients, in VASP (175 atoms): 3,332 s on 16 vCPUs (AMD EPYC)."]}